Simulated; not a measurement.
{"formula": "KSnO(PO4)", "space_group": "Pna2_1", "property": "point defect", "of": {"defect": "Al on Sn's site", "site": ["Sn", "4a", 0.2482, 0.7548, 0.8029]}, "method": {"name": "HSE06 supercell at one k-point, with the atoms held where r²SCAN left them after a search in PBEsol, and corrected for its size", "program": "VASP 6.6.1, with our DFT code for the band gap and the permittivities, and pydefect 0.10.1 for the correction"}, "notes": ["Charges from +1 to −1 were calculated, in a supercell of 128 atoms whose images lie 12.6 Å apart. There, at one mean-value k-point, away from Γ, VASP relaxed eleven defect structures with PBEsol, and then, with r²SCAN, the best at each charge that the defect held. A relaxation stops, often at its first step in the second functional, once it is predicted to gain under 4 meV more in the first or 8 meV in the second, and that gain is counted. One that runs out of steps may have up to 50 meV left. The size correction (after Kumagai and Oba) uses a static permittivity of 6.8 to 8.5 by axis. Of two sites it is on the one that is lowest at a charge of −1, by 0.04 eV in PBEsol. Its other charges were started only there, and on another site its levels may differ.", "VASP then ran HSE06 on three of the defect's structures and on the perfect cell, with the atoms held. Those are the states that were stable in r²SCAN or might become so, and the hybrid hasn't tested any other charge. The valence-band top is the perfect cell's highest level, moved by r²SCAN's step from its k-point to the true top, and the gap of 5.2 eV is HSE06's by our DFT code. These values leave out spin–orbit coupling, which hardly changes the ground state's gap.", "The remaining notes are on the crystal's structure and ground state.", "The gap in r²SCAN is typically 20 to 30% too narrow, by our tests."], "caution": "Some of these results are doubtful; see the notes after them.", "structure": {"cell": {"a": 13.192, "b": 6.553, "c": 10.789}, "sites": [["K", "4a", 0.1099, 0.1955, 0], ["K", "4a", 0.1271, 0.7757, 0.2575], ["Sn", "4a", 0.1271, 0.4978, 0.5536], ["Sn", "4a", 0.2482, 0.7548, 0.8029], ["P", "4a", 0.0009, 0.6575, 0.8035], ["P", "4a", 0.1762, 0.0012, 0.5508], ["O", "4a", 0.0133, 0.4884, 0.4151], ["O", "4a", 0.0135, 0.5212, 0.6868], ["O", "4a", 0.0923, 0.206, 0.2823], ["O", "4a", 0.0924, 0.7971, 0.8254], ["O", "4a", 0.1059, 0.8164, 0.529], ["O", "4a", 0.1073, 0.1859, 0.5739], ["O", "4a", 0.2282, 0.4847, 0.4168], ["O", "4a", 0.2357, 0.5352, 0.6781], ["O", "4a", 0.245, 0.0276, 0.4364], ["O", "4a", 0.2495, 0.9685, 0.6598]], "relaxed_in": "r²SCAN", "starting_structure": "a calculated one from the Materials Project"}, "values": {"stable_charges": null, "transition_levels": null}, "ground_state": {"method": "r²SCAN", "program": "our DFT code", "energy_above_hull_meV_per_atom": 0, "magnetic_order": "none"}, "notes_on_the_results": {"notes": ["Its levels in HSE06 aren't settled, since not every run finished soundly.", "Counting from the valence-band top, the study from r²SCAN's energies, in the same gap, has (+1/0) at 0.64 eV; (0/−1) at 1.55 eV.", "These further numbers aren't settled. By HSE06's own states, at +1 and −1, (+1/−1) lies 1.20 eV above the valence-band top."], "on_the_method": {"known_error": "Only two deep acceptors' levels were checked, which were 0.06 and 0.13 eV deeper than measured."}}, "run_times": {"this_property": ["Our DFT code, r²SCAN single point (64 atoms, 12 k-points): 13 s on 16 vCPUs (Intel Xeon).", "Our DFT code, HSE06 single point (64 atoms, 8 k-points): 2.7 min on 32 vCPUs (Intel Xeon).", "Our DFT code, r²SCAN single point with band energies (64 atoms, 45 k-points, bands at 4 k-points): 51 s on 16 vCPUs (Intel Xeon).", "Our DFT code, r²SCAN DFPT Γ-point phonons, permittivity and Born charges with their ground state (64 atoms, 12 k-points, further k-points of its own for the field's response): 6.8 min on 16 vCPUs (AMD EPYC).", "pydefect, finite-size charge corrections, 12 runs: 2 to 5 s each on 4 vCPUs, summing to 35 s.", "Its runs, timed or not, include those on the perfect crystal, and the semilocal search for the defect's structures."]}}